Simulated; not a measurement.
{"formula": "Y6Bi3Sb2Se", "space_group": "C2/m", "property": "Mössbauer parameters", "of": {"nucleus": "121Sb"}, "method": {"name": "r²SCAN+rVV10", "program": "dft", "known_error": "In our tests its isomer shifts missed 16 measured ones by 0.5 mm/s on average, and its quadrupole couplings missed 83 measured ones of various elements, three of them Sb's, by 10% in the median."}, "notes": ["The parameters are for atoms at rest. Velocities are for the γ ray of 37.13 keV. The coupling is eQVzz, for the ground level's tabulated quadrupole moment Q of −543 mb (Stone, IAEA, INDC(NDS)-0833, 2021).", "The isomer shift is against InSb, from the density at the nucleus by a straight line that is fitted to the measured shifts of 16 sites. In our tests that line put InSb itself at +0.47 mm/s, and not at zero. How well it ranks similar crystals hasn't been tested.", "Spin–orbit coupling is left out, which can move the gradients at and beside Bi and Sb. In our tests it moved some heavy elements' by next to nothing, and Bi's in Bi₂Se₃ by over half."], "caution": "Some of these results are doubtful; see the notes after them.", "structure": {"cell": {"a": 19.02, "b": 4.363, "c": 8.733, "beta": 103.4}, "sites": [["Y", "4i", 0.1625, 0, 0.5845], ["Y", "4i", 0.1677, 0, 0.0804], ["Y", "4i", 0.4996, 0, 0.2567], ["Bi", "2a", 0, 0, 0], ["Bi", "4i", 0.3328, 0, 0.6651], ["Sb", "4i", 0.3346, 0, 0.1688], ["Se", "2c", 0, 0, 0.5]], "relaxed_in": "r²SCAN+rVV10", "starting_structure": "a calculated one from the Alexandria database"}, "values": {"sites": {"Sb": {"isomer_shift_mm_per_s": 1.58, "quadrupole_coupling_mm_per_s": -0.72, "Vzz_1e21_V_per_m2": 1.64, "asymmetry": 0.71, "Vzz_axis": "at 29° to its shortest bond (to Y)"}}}, "ground_state": {"method": "r²SCAN+rVV10", "program": "dft", "energy_above_hull_meV_per_atom": 9, "magnetic_order": "none"}, "notes_on_the_results": {"notes": ["At Sb, a coarser mesh of k-points changes the quadrupole coupling by 0.04 mm/s.", "By Löwdin's projections, Sb's valence shell holds 1.52 s and 4.03 p electrons, of which the p orbital along the axis of Vzz holds 1.34 electrons, and the two across it 1.34 each on average. These counts move charge from anions to cations, so they compare only between sites with like neighbours, and to about 0.03 electron. In our tests an imbalance of under 0.2 electron followed the gradient poorly. In a few test crystals an s electron was worth about −19 mm/s of shift, and a p electron +1."]}, "run_times": {"this_property": ["r²SCAN+rVV10 single point with electric field gradients, 2 runs (12 atoms): 18 s (288 k-points) and 30 s (600 k-points) on 16 vCPUs (AMD EPYC).", "r²SCAN+rVV10 single point (12 atoms, 288 k-points): 23 s on 16 vCPUs (AMD EPYC).", "Together these used 19 vCPU-minutes."]}}